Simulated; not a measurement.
{"formula": "Ta2W2Ru", "space_group": "I4/mmm", "property": "optical response and colour of a metal", "method": {"name": "r²SCAN", "program": "dft", "known_error": "In our tests on 21 metals, its reflectance near 633 nm missed the measured one by 4 percentage points in the median, but by 19 to 28 in copper, TiN and AuAl₂, and in an earlier test by 38 in VN."}, "notes": ["The spectrum is that of independent particles, without local fields or spin–orbit coupling. The free electrons' damping isn't calculated, but taken as 0.1 eV. The transitions between bands are smeared by 0.1 eV, and their lifetimes, which would smooth peaks and dips, are left out.", "A reflectance is a flat surface's at normal incidence, and the colour is that of its mirror reflection in daylight. They and ε are means over polarisations. The film is free-standing and has that mean ε, and the sunlight is AM1.5G. The sphere is far smaller than the wavelength, and a value for a range is a mean over photon energy.", "The lowest plasmon is taken as the first energy at which ε₁ rises through zero with an ε₂ under 2, or under 5 if that zero is sharp. The strongest peak of energy loss can lie far higher. Over 8 eV ε₁ often grazes zero, so the plasmon can be many eV wide, and another zero could have counted. Its energy hasn't been tested against measurement."], "values": {"unscreened_plasma_energy_of_free_electrons_eV": 4.77, "least_unscreened_plasma_energy_over_polarisations_eV": 4.29, "polarisation_of_plasmon_and_onset": "across c", "lowest_plasmon_eV": 15.83, "interband_onset_eV": null, "reflectance_percent": {"450 nm": 59, "550 nm": 57, "633 nm": 57, "650 nm": 56}, "permittivity_at_633_nm": {"ε1": 8.2, "ε2": 30}, "interband_ε2": {"0.5 eV": 77, "0.75 eV": 46, "1 eV": 28, "1.25 eV": 34, "1.5 eV": 34, "2 eV": 30, "3 eV": 23, "5 eV": 17}, "colour_CIELAB": {"L*": 80, "a*": 0, "b*": -1, "C*": 1}, "sunlight_absorbed_by_an_opaque_piece_percent": 40, "daylight_through_a_10_nm_film_percent": 14, "width_of_hyperbolic_range_eV": 0.0, "absorption_of_a_small_sphere_in_water_um2_per_um3": {"400 to 700 nm": 8.9, "700 to 1350 nm": 4.0}, "mean_interband_ε2_from_800_to_2500_nm": 40}, "structure": {"cell": {"a": 3.185, "c": 15.976}, "sites": [["Ta", "4e", 0, 0, 0.401], ["W", "4e", 0, 0, 0.2017], ["Ru", "2a", 0, 0, 0]], "relaxed_in": "r²SCAN", "starting_structure": "a calculated one from the Alexandria database"}, "ground_state": {"method": "r²SCAN", "program": "dft", "energy_above_hull_meV_per_atom": 23, "magnetic_order": "none"}, "notes_on_the_results": {"notes": ["The free electrons' plasma energy is 4.77 eV (5.0 across c and 4.3 along c). The plasmon is given for light polarised across c, where the crystal conducts best. That polarisation's ε₁ first rises through zero at 1.08 eV, but with an ε₂ of 23 that is too damped to count as a plasmon. The lowest zero that is sharp, or has little loss, is the plasmon at 15.83 eV.", "For light polarised across c, the ε₂ of the transitions between bands is already over 1 at 0.3 eV, the lowest energy that is looked at, so no onset is given. A clear window, in which it stays under 1 just above the plasmon, is looked for only where the plasmon lies under 5 eV.", "The absorption of a small sphere of it in water has no strong, clear peak between 0.5 and 5 eV, but rises to 30 μm² per μm³ by 5 eV. The sphere's plasmon needs ε₁ near −3.5 and a small ε₂.", "From 2.69 eV to 3.28 eV, ε₁ is negative for one polarisation and positive for another, and that is the widest of several such stretches. But to count as hyperbolic it has to be larger in size than ε₂ in both, and no such range is 0.05 eV wide. Within that stretch it comes nearest at 2.92 eV, where ε is −3.2 + 24i across c and 2.4 + 24i along c."]}, "run_times": {"this_property": ["r²SCAN single point with independent-particle optics (5 atoms, 800 k-points, 400-point k-mesh for the optics, 87 bands, k·p interpolation between the k-points): 55 s on 4 vCPUs (AMD EPYC)."]}}